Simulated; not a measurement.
{"material": "Zn₀.₁₈₇₅Cd₀.₈₁₂₅S/Ge on Ge(110)", "family": "junctions between semiconductors of different families", "design": {"substrate": "Ge", "face": "110", "first": "Zn0.1875Cd0.8125S", "second": "Ge"}, "junction": "Zn₀.₁₈₇₅Cd₀.₈₁₂₅S/Ge on Ge(110)", "substrate": "Ge", "face": "110", "method": "VASP. Each layer is strained to the substrate's lattice and relaxed in r²SCAN+rVV10. Its band edges are HSE06's, plus the shift that spin–orbit coupling gives the valence edge in r²SCAN. A superlattice of the two, relaxed in r²SCAN, lines them up. An alloy's conduction edge is the centre of its lowest unfolded valley. Its valence edge comes from the centre of its cell's three top levels, split again by the standard three-band formula, with its parents' calculated splitting under this strain and the cell's own strength of spin–orbit coupling.", "check_against_measurements": {"summary": "Against 14 measured junctions between families, the barrier for holes missed by 0.38 eV on average and by up to 0.75. Ten have germanium or its tin alloy as one side, six of them from one laboratory, and all ten steps came out too large in size. Only two join a III–V to a II–VI, and both came out about 0.2 eV too small. The other two, with silicon and copper chloride, came out 0.6 eV too small, and silicon-rich layers were left out of these rules after that was seen. Ten were measured on (001), where the offset depends on the interface's make-up, and all were calculated on (110). Barriers for electrons missed by 0.34 on average, their changes were no better than predicting none, and the gaps weren't scored.", "properties": {"barrier for holes": {"bar": "missed, with values 0.38 eV off on average against a bar of 0.34, though its error in a change is 0.17 where predicting no change has 0.49", "least_change_taken_as_resolved": "0.65 eV"}}, "failed": {"barrier for electrons": "an error in a change of 0.34 eV, against a bar of 0.17 and 0.33 for predicting no change"}}, "limits": "The atoms are at rest and the interfaces abrupt. Each layer is taken as coherent and uniform, whether or not it could be grown so. This method's gaps are mostly too small, by up to about 0.3 eV in cubic III–V compounds, 0.5 in cubic II–VI ones and 0.9 in ZnO, so it can close a narrow gap that is really open. Real interfaces between families mix and dope each other, which is left out. Against the centre of the top levels in cells of 256 atoms, in r²SCAN without spin–orbit coupling, an alloy's valence edge was mostly within 0.04 eV, but up to 0.12 too low in alloys of very unlike anions, whose highest, partly localised level lay up to 0.18 above it. The small cell also mixes the valleys, so the conduction edge can lie 0.3 eV above the cell's lowest level, and is then uncertain by about 0.1.", "definition": "A barrier is the step in energy that a carrier meets in passing from the first layer into the second, as the mean of the superlattice's two interfaces. For electrons it is the second layer's conduction edge less the first's, and for holes the first layer's valence edge less the second's.", "barriers_eV": {"HSE06": {"electrons": 0.381, "holes": -1.804}, "HSE06 with spin–orbit coupling": {"electrons": 0.381, "holes": -1.893}}, "alignment_as_calculated": "of type II, with electrons in the first layer and holes in the second, whose edges lie 0.33 eV apart (within the method's error of touching), though its smaller barrier is near enough to zero for the method's error to change the type", "first_layer": {"material": "Zn0.1875Cd0.8125S", "cell": "one special quasirandom structure of 32 atoms", "unstrained_a_by_Vegards_law_A": 5.771, "mean_strain_in_plane_percent": -2.1, "strain_along_growth_axis_percent": 2.18, "mean_tensile_stress_in_plane_GPa": -1.8, "mean_bond_lengths_A": {"Cd–S": 2.52, "Zn–S": 2.339}, "band_gap_eV": {"HSE06": 2.234, "HSE06 with spin–orbit coupling": 2.228}, "HSE06_valleys_above_conduction_edge_eV": {"Γ": [0.0], "L": [1.98, 1.98, 1.69, 1.69], "X": [2.12, 2.12, 1.86], "Δ": [2.22, 2.22, 1.99]}, "splitting_of_top_two_valence_bands_from_its_parents_under_this_strain_eV": 0.046, "small_cells_own_highest_level_above_the_valence_edge_eV": 0.008, "structure_before_relaxing": {"cell_A": [[7.99, 0.0, 0.0], [0.0, 11.3, 0.0], [0.0, 0.0, 8.266]], "symbols": ["Zn", "S", "Cd", "S", "Cd", "S", "Cd", "S", "Zn", "S", "Cd", "S", "Cd", "S", "Cd", "S", "Cd", "S", "Cd", "S", "Cd", "S", "Cd", "S", "Zn", "S", "Cd", "S", "Cd", "S", "Cd", "S"], "positions_A": [[0.0, 0.0, 1.033], [0.0, 1.412, 3.1], [1.998, 2.825, 3.1], [1.998, 4.238, 1.033], [0.0, 0.0, 5.166], [0.0, 1.412, 7.233], [1.998, 2.825, 7.233], [1.998, 4.238, 5.166], [0.0, 5.65, 1.033], [0.0, 7.062, 3.1], [1.998, 8.475, 3.1], [1.998, 9.888, 1.033], [0.0, 5.65, 5.166], [0.0, 7.062, 7.233], [1.998, 8.475, 7.233], [1.998, 9.888, 5.166], [3.995, 0.0, 1.033], [3.995, 1.412, 3.1], [5.993, 2.825, 3.1], [5.993, 4.238, 1.033], [3.995, 0.0, 5.166], [3.995, 1.412, 7.233], [5.993, 2.825, 7.233], [5.993, 4.238, 5.166], [3.995, 5.65, 1.033], [3.995, 7.062, 3.1], [5.993, 8.475, 3.1], [5.993, 9.888, 1.033], [3.995, 5.65, 5.166], [3.995, 7.062, 7.233], [5.993, 8.475, 7.233], [5.993, 9.888, 5.166]]}, "structure_after_relaxing": {"cell_A": [[7.99, 0.0, 0.0], [0.0, 11.3, 0.0], [0.0, 0.0, 8.339]], "symbols": ["Zn", "S", "Cd", "S", "Cd", "S", "Cd", "S", "Zn", "S", "Cd", "S", "Cd", "S", "Cd", "S", "Cd", "S", "Cd", "S", "Cd", "S", "Cd", "S", "Zn", "S", "Cd", "S", "Cd", "S", "Cd", "S"], "positions_A": [[0.0, 0.024, 1.043], [0.0, 1.307, 2.997], [1.963, 2.893, 3.054], [1.998, 4.417, 1.042], [0.0, 0.043, 5.213], [0.0, 1.307, 7.428], [1.963, 2.893, 7.369], [1.987, 4.184, 5.212], [-0.0, 5.657, 1.043], [-0.0, 6.923, 2.998], [1.982, 8.468, 3.06], [1.884, 9.967, 1.042], [0.0, 5.71, 5.212], [-0.0, 6.922, 7.426], [1.981, 8.468, 7.363], [1.992, 9.785, 5.212], [3.995, 0.03, 1.042], [3.995, 1.419, 3.126], [6.027, 2.893, 3.054], [5.992, 4.417, 1.042], [3.995, 0.016, 5.212], [3.995, 1.42, 7.298], [6.028, 2.893, 7.369], [6.004, 4.184, 5.212], [3.995, 5.668, 1.043], [3.995, 6.952, 2.996], [6.009, 8.468, 3.06], [6.107, 9.967, 1.042], [3.995, 5.699, 5.212], [3.995, 6.952, 7.429], [6.009, 8.468, 7.363], [5.999, 9.785, 5.212]]}}, "second_layer": {"material": "Ge", "cell": "four atoms", "unstrained_a_by_Vegards_law_A": 5.65, "mean_strain_in_plane_percent": 0.0, "strain_along_growth_axis_percent": -0.0, "mean_tensile_stress_in_plane_GPa": -0.1, "mean_bond_lengths_A": {"Ge–Ge": 2.447}, "band_gap_eV": {"HSE06": 0.812, "HSE06 with spin–orbit coupling": 0.716}, "HSE06_valleys_above_conduction_edge_eV": {"L": [-0.0, -0.0, 0.0, 0.0], "Γ": [0.09], "Δ": [0.24, 0.24, 0.24], "X": [0.44, 0.44, 0.44]}, "r2SCAN_splitting_of_top_two_valence_bands_eV": 0.0, "structure_before_relaxing": {"cell_A": [[3.995, 0.0, 0.0], [0.0, 5.65, 0.0], [0.0, 0.0, 3.995]], "symbols": ["Ge", "Ge", "Ge", "Ge"], "positions_A": [[0.0, 0.0, 0.999], [0.0, 1.412, 2.996], [1.998, 2.825, 2.996], [1.998, 4.238, 0.999]]}, "structure_after_relaxing": {"cell_A": [[3.995, 0.0, 0.0], [0.0, 5.65, 0.0], [0.0, 0.0, 3.995]], "symbols": ["Ge", "Ge", "Ge", "Ge"], "positions_A": [[0.0, 0.0, 0.999], [0.0, 1.412, 2.996], [1.998, 2.825, 2.996], [1.998, 4.238, 0.999]]}}, "superlattice_before_relaxing": {"cell_A": [[7.99, 0.0, 0.0], [0.0, 11.3, 0.0], [0.0, 0.0, 32.659]], "symbols": ["Zn", "S", "Cd", "S", "Cd", "S", "Cd", "S", "Zn", "S", "Cd", "S", "Cd", "S", "Cd", "S", "Cd", "S", "Cd", "S", "Cd", "S", "Cd", "S", "Zn", "S", "Cd", "S", "Cd", "S", "Cd", "S", "Zn", "S", "Cd", "S", "Cd", "S", "Cd", "S", "Zn", "S", "Cd", "S", "Cd", "S", "Cd", "S", "Cd", "S", "Cd", "S", "Cd", "S", "Cd", "S", "Zn", "S", "Cd", "S", "Cd", "S", "Cd", "S", "Ge", "Ge", "Ge", "Ge", "Ge", "Ge", "Ge", "Ge", "Ge", "Ge", "Ge", "Ge", "Ge", "Ge", "Ge", "Ge", "Ge", "Ge", "Ge", "Ge", "Ge", "Ge", "Ge", "Ge", "Ge", "Ge", "Ge", "Ge", "Ge", "Ge", "Ge", "Ge", "Ge", "Ge", "Ge", "Ge", "Ge", "Ge", "Ge", "Ge", "Ge", "Ge", "Ge", "Ge", "Ge", "Ge", "Ge", "Ge", "Ge", "Ge", "Ge", "Ge", "Ge", "Ge", "Ge", "Ge", "Ge", "Ge", "Ge", "Ge", "Ge", "Ge", "Ge", "Ge"], "positions_A": [[0.0, 0.024, 1.043], [0.0, 1.307, 2.997], [1.963, 2.893, 3.054], [1.998, 4.417, 1.042], [0.0, 0.043, 5.213], [0.0, 1.307, 7.428], [1.963, 2.893, 7.369], [1.987, 4.184, 5.212], [7.99, 5.657, 1.043], [0.0, 6.923, 2.998], [1.982, 8.468, 3.06], [1.884, 9.967, 1.042], [0.0, 5.71, 5.212], [0.0, 6.922, 7.426], [1.981, 8.468, 7.363], [1.992, 9.785, 5.212], [3.995, 0.03, 1.042], [3.995, 1.419, 3.126], [6.027, 2.893, 3.054], [5.992, 4.417, 1.042], [3.995, 0.016, 5.212], [3.995, 1.42, 7.298], [6.028, 2.893, 7.369], [6.004, 4.184, 5.212], [3.995, 5.668, 1.043], [3.995, 6.952, 2.996], [6.009, 8.468, 3.06], [6.107, 9.967, 1.042], [3.995, 5.699, 5.212], [3.995, 6.952, 7.429], [6.009, 8.468, 7.363], [5.999, 9.785, 5.212], [0.0, 0.024, 9.382], [0.0, 1.307, 11.336], [1.963, 2.893, 11.393], [1.998, 4.417, 9.382], [0.0, 0.043, 13.552], [0.0, 1.307, 15.767], [1.963, 2.893, 15.709], [1.987, 4.184, 13.551], [7.99, 5.657, 9.382], [0.0, 6.923, 11.337], [1.982, 8.468, 11.399], [1.884, 9.967, 9.381], [0.0, 5.71, 13.551], [0.0, 6.922, 15.766], [1.981, 8.468, 15.702], [1.992, 9.785, 13.551], [3.995, 0.03, 9.381], [3.995, 1.419, 11.465], [6.027, 2.893, 11.393], [5.992, 4.417, 9.382], [3.995, 0.016, 13.551], [3.995, 1.42, 15.637], [6.028, 2.893, 15.709], [6.004, 4.184, 13.551], [3.995, 5.668, 9.382], [3.995, 6.952, 11.335], [6.009, 8.468, 11.399], [6.107, 9.967, 9.381], [3.995, 5.699, 13.552], [3.995, 6.952, 15.768], [6.009, 8.468, 15.702], [5.999, 9.785, 13.551], [7.99, 0.0, 17.677], [7.99, 1.412, 19.675], [1.998, 2.825, 19.675], [1.998, 4.238, 17.677], [7.99, 0.0, 21.672], [7.99, 1.412, 23.67], [1.998, 2.825, 23.67], [1.998, 4.238, 21.672], [7.99, 0.0, 25.667], [7.99, 1.412, 27.665], [1.998, 2.825, 27.665], [1.998, 4.238, 25.667], [7.99, 0.0, 29.663], [7.99, 1.412, 31.66], [1.998, 2.825, 31.66], [1.998, 4.238, 29.663], [7.99, 5.65, 17.677], [7.99, 7.062, 19.675], [1.998, 8.475, 19.675], [1.998, 9.888, 17.677], [7.99, 5.65, 21.672], [7.99, 7.062, 23.67], [1.998, 8.475, 23.67], [1.998, 9.888, 21.672], [7.99, 5.65, 25.667], [7.99, 7.062, 27.665], [1.998, 8.475, 27.665], [1.998, 9.888, 25.667], [7.99, 5.65, 29.663], [7.99, 7.062, 31.66], [1.998, 8.475, 31.66], [1.998, 9.888, 29.663], [3.995, 0.0, 17.677], [3.995, 1.412, 19.675], [5.993, 2.825, 19.675], [5.993, 4.238, 17.677], [3.995, 0.0, 21.672], [3.995, 1.412, 23.67], [5.993, 2.825, 23.67], [5.993, 4.238, 21.672], [3.995, 0.0, 25.667], [3.995, 1.412, 27.665], [5.993, 2.825, 27.665], [5.993, 4.238, 25.667], [3.995, 0.0, 29.663], [3.995, 1.412, 31.66], [5.993, 2.825, 31.66], [5.993, 4.238, 29.663], [3.995, 5.65, 17.677], [3.995, 7.062, 19.675], [5.993, 8.475, 19.675], [5.993, 9.888, 17.677], [3.995, 5.65, 21.672], [3.995, 7.062, 23.67], [5.993, 8.475, 23.67], [5.993, 9.888, 21.672], [3.995, 5.65, 25.667], [3.995, 7.062, 27.665], [5.993, 8.475, 27.665], [5.993, 9.888, 25.667], [3.995, 5.65, 29.663], [3.995, 7.062, 31.66], [5.993, 8.475, 31.66], [5.993, 9.888, 29.663]]}, "superlattice_after_relaxing": {"cell_A": [[7.99, 0.0, 0.0], [0.0, 11.3, 0.0], [0.0, 0.0, 32.659]], "symbols": ["Zn", "S", "Cd", "S", "Cd", "S", "Cd", "S", "Zn", "S", "Cd", "S", "Cd", "S", "Cd", "S", "Cd", "S", "Cd", "S", "Cd", "S", "Cd", "S", "Zn", "S", "Cd", "S", "Cd", "S", "Cd", "S", "Zn", "S", "Cd", "S", "Cd", "S", "Cd", "S", "Zn", "S", "Cd", "S", "Cd", "S", "Cd", "S", "Cd", "S", "Cd", "S", "Cd", "S", "Cd", "S", "Zn", "S", "Cd", "S", "Cd", "S", "Cd", "S", "Ge", "Ge", "Ge", "Ge", "Ge", "Ge", "Ge", "Ge", "Ge", "Ge", "Ge", "Ge", "Ge", "Ge", "Ge", "Ge", "Ge", "Ge", "Ge", "Ge", "Ge", "Ge", "Ge", "Ge", "Ge", "Ge", "Ge", "Ge", "Ge", "Ge", "Ge", "Ge", "Ge", "Ge", "Ge", "Ge", "Ge", "Ge", "Ge", "Ge", "Ge", "Ge", "Ge", "Ge", "Ge", "Ge", "Ge", "Ge", "Ge", "Ge", "Ge", "Ge", "Ge", "Ge", "Ge", "Ge", "Ge", "Ge", "Ge", "Ge", "Ge", "Ge", "Ge", "Ge"], "positions_A": [[-0.0, -0.058, 0.954], [-0.0, 1.06, 3.011], [1.972, 2.637, 2.964], [1.998, 4.229, 0.943], [-0.0, -0.211, 5.209], [0.0, 1.059, 7.401], [1.967, 2.636, 7.297], [1.984, 3.924, 5.136], [7.99, 5.593, 0.936], [-0.0, 6.669, 3.006], [1.983, 8.213, 2.984], [1.886, 9.78, 0.965], [-0.0, 5.451, 5.214], [0.0, 6.674, 7.41], [1.982, 8.218, 7.295], [1.99, 9.53, 5.142], [3.995, -0.035, 0.934], [3.995, 1.161, 3.153], [6.017, 2.637, 2.964], [5.991, 4.229, 0.943], [3.995, -0.245, 5.229], [3.995, 1.158, 7.308], [6.023, 2.636, 7.297], [6.006, 3.924, 5.136], [3.994, 5.6, 0.952], [3.995, 6.697, 3.017], [6.007, 8.213, 2.984], [6.103, 9.78, 0.965], [3.995, 5.43, 5.217], [3.995, 6.705, 7.404], [6.008, 8.218, 7.295], [6.001, 9.53, 5.142], [0.0, -0.236, 9.344], [0.0, 1.056, 11.284], [1.968, 2.634, 11.324], [2.0, 4.155, 9.316], [0.0, -0.244, 13.478], [0.0, 1.145, 15.664], [1.988, 2.775, 15.751], [1.989, 3.909, 13.489], [7.99, 5.395, 9.357], [0.0, 6.641, 11.322], [1.978, 8.192, 11.319], [1.885, 9.71, 9.319], [0.0, 5.426, 13.552], [0.0, 6.831, 15.701], [2.003, 8.442, 15.746], [1.994, 9.526, 13.453], [3.995, -0.222, 9.405], [3.995, 1.159, 11.493], [6.023, 2.634, 11.325], [5.991, 4.155, 9.316], [3.995, -0.263, 13.581], [3.995, 1.165, 15.711], [6.002, 2.775, 15.751], [6.002, 3.909, 13.489], [3.995, 5.407, 9.344], [3.995, 6.683, 11.294], [6.012, 8.192, 11.319], [6.106, 9.71, 9.319], [3.995, 5.413, 13.505], [3.995, 6.814, 15.675], [5.988, 8.442, 15.746], [5.997, 9.526, 13.453], [7.991, 0.124, 17.773], [7.991, 1.685, 19.684], [1.997, 3.092, 19.755], [1.997, 4.395, 17.711], [7.991, 0.248, 21.685], [7.99, 1.664, 23.691], [1.997, 3.077, 23.732], [1.997, 4.49, 21.745], [7.99, 0.25, 25.694], [7.99, 1.656, 27.696], [2.001, 3.064, 27.717], [1.997, 4.489, 25.726], [7.99, 0.267, 29.71], [7.99, 1.54, 31.799], [1.971, 2.984, 31.609], [1.989, 4.512, 29.694], [7.991, 5.776, 17.785], [7.991, 7.335, 19.69], [1.997, 8.738, 19.755], [2.001, 10.047, 17.717], [7.991, 5.899, 21.686], [7.99, 7.312, 23.688], [1.997, 8.724, 23.734], [1.998, 10.138, 21.746], [7.99, 5.902, 25.689], [7.99, 7.328, 27.674], [2.001, 8.731, 27.725], [1.999, 10.141, 25.724], [7.99, 5.919, 29.657], [7.99, 7.146, 31.755], [1.979, 8.569, 31.623], [1.995, 10.147, 29.732], [3.995, 0.129, 17.798], [3.995, 1.69, 19.696], [5.994, 3.092, 19.755], [5.994, 4.395, 17.711], [3.995, 0.248, 21.686], [3.995, 1.669, 23.682], [5.994, 3.077, 23.732], [5.994, 4.49, 21.745], [3.995, 0.25, 25.672], [3.995, 1.648, 27.669], [5.989, 3.064, 27.717], [5.993, 4.489, 25.726], [3.995, 0.264, 29.678], [3.995, 1.636, 31.686], [6.019, 2.984, 31.609], [6.0, 4.512, 29.694], [3.995, 5.776, 17.773], [3.995, 7.333, 19.685], [5.994, 8.738, 19.755], [5.99, 10.047, 17.717], [3.995, 5.899, 21.686], [3.995, 7.313, 23.693], [5.994, 8.724, 23.734], [5.993, 10.138, 21.746], [3.995, 5.902, 25.696], [3.995, 7.312, 27.697], [5.989, 8.731, 27.725], [5.991, 10.141, 25.724], [3.995, 5.918, 29.705], [3.995, 7.186, 31.796], [6.011, 8.569, 31.623], [5.995, 10.147, 29.732]]}, "run_times": ["r²SCAN+rVV10 relaxation of a strained layer in VASP, 2 runs (4 to 32 atoms): 65 to 1,454 s each on 16 vCPUs (AMD EPYC, Intel Xeon).", "r²SCAN and HSE06 levels of a strained layer in VASP, 2 runs (4 to 32 atoms): 246 to 1,297 s each on 16 vCPUs (Intel Xeon).", "r²SCAN levels of a strained layer, without and with spin–orbit coupling, in VASP, 2 runs (4 to 32 atoms): 62 to 623 s each on 16 vCPUs (Intel Xeon).", "r²SCAN relaxation of the superlattice in VASP (128 atoms): 3,834 s on 60 vCPUs (AMD EPYC)."]}